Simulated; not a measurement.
{"formula": "NaReBr6", "space_group": "C2/m", "property": "electric field gradients and quadrupole couplings", "method": {"name": "r²SCAN+rVV10", "program": "dft", "known_error": "In our tests on 74 crystals, none a known magnet or with a U, 83 quadrupole couplings lay typically 10% from the measured ones, but small ones can be far off, and in four salts with nearly degenerate d orbitals Fe's Mössbauer splittings were mostly 1.6 to 3 times too large."}, "notes": ["The gradients are for atoms at rest. Vzz is the tensor's principal value of largest size. A coupling is the size of eQVzz/h, for the isotope's tabulated quadrupole moment Q (Stone, IAEA, INDC(NDS)-0833, 2021). A site's number counts its element's sites in the structure's order. The gradients are calculated with harder PAW data than usual, which can change the gradients at elements other than Re by about a tenth.", "Spin–orbit coupling is left out, which can move the gradients at and beside Re. In our tests it moved some heavy elements' by next to nothing, and Bi's in Bi₂Se₃ by over half.", "The gradients are those of the magnetic state, whose order, uneven filling of the orbitals or slight distortion can give a site a gradient or an asymmetry that the structure's symmetry forbids. Where it makes a site's atoms differ, the largest is given. An NQR line leaves out the hyperfine field of that order, which would split it.", "The remaining notes are on the crystal's structure and ground state.", "Without a U, r²SCAN+rVV10 can turn an insulating oxide or halide with moments into a metal.", "The magnetic orders were compared without spin–orbit coupling, which is strong on Re, and can change which is lowest.", "r²SCAN+rVV10 can give a metal moments that are too large, or that the real one lacks, and can choose the wrong order."], "values": {"sites": {"Na": {"Vzz_1e21_V_per_m2": 1.04, "asymmetry": 0.45, "isotope": "23Na", "quadrupole_coupling_size_MHz": 2.61, "highest_NQR_line_MHz": 1.35}, "Re": {"Vzz_1e21_V_per_m2": 7.92, "asymmetry": 0.45, "Vzz_axis": "at 21° to its shortest bond (to Br)", "isotope": "187Re", "quadrupole_coupling_size_MHz": 372, "highest_NQR_line_MHz": 108}, "Br1": {"Vzz_1e21_V_per_m2": 30.7, "asymmetry": 0.06, "isotope": "79Br", "quadrupole_coupling_size_MHz": 230, "highest_NQR_line_MHz": 115}, "Br2": {"Vzz_1e21_V_per_m2": 31.7, "asymmetry": 0.18, "isotope": "79Br", "quadrupole_coupling_size_MHz": 237, "highest_NQR_line_MHz": 119}}}, "structure": {"cell": {"a": 6.987, "b": 10.905, "c": 6.444, "beta": 108.23}, "sites": [["Na", "2a", 0, 0, 0], ["Re", "2d", 0, 0.5, 0.5], ["Br", "4i", 0.2737, 0, 0.7246], ["Br", "8j", 0.2057, 0.3356, 0.7351]], "relaxed_in": "r²SCAN+rVV10", "starting_structure": "a calculated one from the Open Quantum Materials Database"}, "ground_state": {"method": "r²SCAN+rVV10", "program": "dft", "energy_above_hull_meV_per_atom": 45, "magnetic_order": "ferromagnetic"}, "notes_on_the_results": {"notes": ["By Löwdin's projections, Re's d orbitals hold 5.38 electrons, and dxy + dx²−y² − (dxz + dyz)/2 − dz² is +0.11, with z along the axis of Vzz. These counts move charge from anions to cations, so they compare only between sites with like neighbours, and to about 0.03 electron. A positive imbalance makes Vzz more positive, but uneven p orbitals, which aren't counted, often outweigh it.", "At Na, Br1 and Br2, a coarser mesh of k-points may change the gradient by up to a quarter, or by 0.04 × 10²¹ V/m² where it is small."]}, "run_times": {"this_property": ["r²SCAN+rVV10 single point with electric field gradients, 2 runs (8 atoms, spin-polarised, 800 eV cutoff): 5.6 min (864 k-points) and 13 min (1,728 k-points) on 16 vCPUs (Intel Xeon).", "r²SCAN+rVV10 single point (8 atoms, 8×8×8 k-mesh, spin-polarised): 63 s on 16 vCPUs (Intel Xeon).", "Together these used 5.3 vCPU-hours."]}}